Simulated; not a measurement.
{"formula": "ZnMo2O4", "space_group": "Fd-3m", "property": "a calculation that gave no result", "of": {"calculation": "the phonons' Boltzmann equation", "settings": {"functional": "r2SCAN+U", "temperature": 300, "grain": 100}}, "method": {"name": "the phonons' Boltzmann equation, for the crystal as relaxed in r²SCAN+U (U = 2.7 eV on Mo)", "program": "dft"}, "notes": ["The remaining notes are on the crystal's structure and ground state.", "The gap in r²SCAN+U may be too narrow, but a U on Mo or W can also open a gap in a crystal that is really a metal.", "r²SCAN+U can choose the wrong magnetic order, or give one to a crystal that really has none."], "caution": "The crystal's structure or ground state is in some doubt; see the notes after the results.", "structure": {"origin_choice": 2, "cell": {"a": 8.763}, "sites": [["Zn", "8a", 0.125, 0.125, 0.125], ["Mo", "16d", 0.5, 0.5, 0.5], ["O", "32e", 0.2558, 0.2558, 0.2558]], "relaxed_in": "r²SCAN+U (U = 2.7 eV on Mo)", "starting_structure": "a calculated one from the Alexandria database"}, "ground_state": {"method": "r²SCAN+U", "program": "dft", "energy_above_hull_meV_per_atom": 0, "magnetic_order": "antiferromagnetic"}, "notes_on_the_results": {"notes": ["The conductivity isn't settled, since in 2 of the first 2 pairs of displaced supercells the electrons settled with other magnetic moments than the crystal's at rest.", "The remaining notes are on the crystal's structure and ground state.", "In its magnetic order, a distortion strains the crystal by up to 0.9% and shifts atoms by up to 0.04 Å, which is averaged out in the structure that is given.", "A U works against bonds between atoms of Mo or W, and favours moments in their place. In this crystal, atoms of Mo or W have moments, and their polyhedra share edges or faces. Not all such neighbours really bond. But if these do, their moments, their couplings and the gap may be false, and a form with shorter bonds may be more stable. An oxide may also seem much more stable than it is: of 36 with such moments, the U lowered the energy above the hull in 28, and by over 100 meV per atom in 11."]}, "run_times": {"this_calculation": ["Drawing of randomly displaced supercells: 1 s on 4 vCPUs (AMD EPYC).", "r²SCAN+U single point, 4 runs (4 k-points, spin-polarised): from 39 s (84 atoms) to 2.3 min (140 atoms) on 16 vCPUs (Intel Xeon), summing to 5.2 min.", "Together these used 84 vCPU-minutes."]}}